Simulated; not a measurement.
{"formula": "InPu2F8", "space_group": "Cm", "property": "relaxed structure and formation energy", "method": {"name": "r²SCAN", "program": "dft", "known_error": "On compounds of Pa to Cm in our tests, with or without rVV10, it missed over 50 measured formation enthalpies by 0.07 to 0.08 eV per atom and 147 volumes by 2.2% on average."}, "notes": ["A learned potential took the relaxation's first steps, and DFT finished it. No distortion of lower symmetry was looked for, except any that an order of spins or orbitals brings, so the crystal may be unstable against one.", "The values with spin–orbit coupling rest on a further run, with no atom moved and the spins started along c. All the others leave it out. With Pa to Cm we haven't tested the coupling's effect on the formation energy against measurement, and it can differ much between functionals and between programs.", "The hull is built from a list of measured and predicted phases of these elements, in the same method. Most of those were relaxed by a learned potential and then loosely by DFT, which in a few left the potential's cell as it was.", "In our tests the cohesive energies of Th to Cm missed by up to 1 eV per atom.", "The density takes Pu's mass number as 244.", "The states at the Fermi level are averaged over about 0.1 eV.", "A label such as F1 counts that element's sites, in the structure's order.", "Our list of phases has no other structure of this formula, so none was compared.", "A partly filled 5f shell has several states in r²SCAN, and a calculation can end in one that is up to 0.1 eV per atom above the lowest, with another gap and another ranking of the magnetic orders.", "The moments on plutonium are the spins alone, without the orbital moment, which opposes the spin and is usually as large or larger. The real moments on plutonium, and their order, may be quite different, or they may vanish. With five 5f electrons plutonium's real moment is about 1 μB at most, and with six it is zero, so a larger spin here doesn't mean a larger real moment.", "Plutonium has no stable isotope, so this crystal is radioactive.", "r²SCAN can give a metal moments that are too large, or that the real one lacks, and can choose the wrong order."], "caution": "Some of these results are doubtful; see the notes after them.", "structure": {"cell": {"a": 7.133, "b": 11.06, "c": 4.435, "beta": 98.65}, "sites": [["In", "2a", 0, 0, 0], ["Pu", "4b", 0.0129, 0.3247, 0.4418], ["F", "2a", 0.4029, 0, 0.1937], ["F", "2a", 0.6159, 0, 0.7081], ["F", "4b", 0.0114, 0.2667, 0.9457], ["F", "4b", 0.2021, 0.1516, 0.5141], ["F", "4b", 0.32, 0.3536, 0.3601]], "relaxed_in": "r²SCAN", "before_relaxation": {"source": "a calculated one from the Alexandria database", "space_group": "Cm", "cell": {"a": 7.156, "b": 11.255, "c": 4.489, "beta": 97}, "sites": [["In", "2a", 0, 0, 0], ["Pu", "4b", 0.0065, 0.3258, 0.4429], ["F", "2a", 0.3999, 0, 0.1962], ["F", "2a", 0.616, 0, 0.6894], ["F", "4b", 0.0054, 0.282, 0.942], ["F", "4b", 0.1941, 0.1521, 0.5143], ["F", "4b", 0.3183, 0.3496, 0.3569]]}}, "values": {"formation_energy_eV_per_atom": -3.636, "energy_above_hull_meV_per_atom": 95, "cohesive_energy_eV_per_atom": 5.08, "band_gap_eV": 0.0, "states_at_fermi_level_per_eV_per_atom": 0.79, "unenhanced_sommerfeld_coefficient_mJ_per_K2_per_mol_of_atoms": 1.85, "density_g_per_cm3": 7.25, "volume_Å3_per_atom": 15.72, "magnetic_order": "ferromagnetic", "kind_of_order_is_decided_in_this_method": false, "net_moment_μB_per_formula_unit": 9.0, "formation_energy_with_spin_orbit_eV_per_atom": -3.638, "band_gap_with_spin_orbit_eV": 0.0, "states_at_fermi_level_with_spin_orbit_per_eV_per_atom": 0.8, "dimensions_of_bonding": 3, "is_polar": true, "nearest_neighbours_Å": {"Pu–F": 2.29, "In–F": 2.73}, "neighbours": {"In": "10 F at 2.73 to 3.24 Å [2 more F at 3.35 Å]", "Pu": "8 F at 2.29 to 2.40 Å", "F1, F2 and F5": "2 Pu at 2.30 to 2.40 Å (113 to 114° apart) and 1 In at 2.73 to 2.87 Å", "F3": "2 Pu at 2.29 and 2.33 Å (148° apart) and 1 In at 2.96 Å", "F4": "2 Pu at 2.30 and 2.34 Å (116° apart) and 2 In at 3.02 and 3.24 Å"}, "shortest_distances_of_other_pairs_Å": {"Pu–Pu": 3.88}, "lowest_mixture_of_other_formulas": [{"formula": "PuF3", "space_group": "P6_3cm", "share_of_atoms": 0.727, "formation_energy_eV_per_atom": -4.194, "structure_is_by_analogy": true}, {"formula": "InF2", "space_group": "C2/c", "share_of_atoms": 0.273, "formation_energy_eV_per_atom": -2.498, "structure_is_from": "Alexandria"}], "energy_above_that_mixture_meV_per_atom": 95}, "notes_on_the_results": {"notes": ["Through its 10 F, In shares faces with 2 Pu, edges with 2 In and 4 Pu, and corners with 6 Pu. Through its 8 F, Pu shares a face with 1 In, edges with 2 In and 3 Pu, and corners with 3 In and 2 Pu.", "The formation energy is relative to tetragonal In, distorted δ-Pu (not its usual form, antiferromagnetic in r²SCAN, unlike the real metal) and F₂ molecules.", "The magnetic order is undecided, since the lowest states are too close to rank with confidence.", "Any gap is under 0.05 eV. Its Fermi level lies less than 0.1 eV above a gap of about 0.9 eV, with 1 electron between them for every 11 atoms. r²SCAN puts the filled 5f levels of plutonium too high and the empty ones too low, which can close a gap, and then makes its magnetic order unreliable. Such salts are usually insulators, so the real crystal may well have a gap."]}, "run_times": {"relaxation_and_ground_state": ["The learned potential PET-OMat, first guess at the structure, which DFT may not use (11 atoms): 9 s on 4 vCPUs (AMD EPYC).", "r²SCAN single point, 4 runs (11 atoms, spin-polarised): from 97 s (120 k-points, light settings) to 2.1 min (60 k-points) on 4 vCPUs (Intel Xeon), summing to 7.1 min.", "r²SCAN single point, 8 runs (spin-polarised, light settings): from 11 s (22 atoms, 4×4×4 k-mesh) to 6.4 min (44 atoms, 32 k-points) on 16 vCPUs, summing to 11 min.", "r²SCAN relaxation, 5 runs (spin-polarised): from 2.7 min (11 atoms, 540 k-points, 2 steps) to 3.2 h (44 atoms, 160 k-points, 7 steps) on 16 vCPUs, summing to 3.6 h.", "r²SCAN single point with band energies, 2 runs (11 atoms, 640 k-points, spin-polarised): 89 s (bands at 47 k-points) and 5.3 min (bands at 382 k-points) on 16 vCPUs.", "r²SCAN single point with density of states (11 atoms, 128 k-points, 1,024-point k-mesh for the density of states, spin-polarised): 38 s on 16 vCPUs (AMD EPYC).", "r²SCAN+SOC single point with density of states (11 atoms, 128 k-points, 1,024-point k-mesh for the density of states): 9.9 min on 16 vCPUs (Intel Xeon).", "Together these used 66 vCPU-hours."]}}